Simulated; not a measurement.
{"formula": "Sr3Sc2ZrAs6", "space_group": "C2/m", "property": "relaxed structure and formation energy", "method": {"name": "r²SCAN+rVV10", "program": "dft"}, "notes": ["A learned potential took the relaxation's first steps, and DFT finished it. No distortion of lower symmetry was looked for, except any that an order of spins or orbitals brings, so the crystal may be unstable against one.", "The hull is built from a list of measured and predicted phases of these elements, in the same method. Most of those were relaxed by a learned potential and then loosely by DFT, which in a few left the potential's cell as it was.", "In our tests the cohesive energies of 22 transition metals missed by 0.4 eV per atom on average, and a compound carries its elements' errors in proportion.", "The states at the Fermi level are averaged over about 0.1 eV.", "A label such as Sr1 counts that element's sites, in the structure's order.", "Our list of phases has no other structure of this formula, so none was compared."], "structure": {"cell": {"a": 7.027, "b": 12.182, "c": 7.386, "beta": 108.54}, "sites": [["Sr", "2a", 0, 0, 0], ["Sr", "4g", 0, 0.3328, 0], ["Sc", "4h", 0, 0.1666, 0.5], ["Zr", "2d", 0, 0.5, 0.5], ["As", "4i", 0.239, 0, 0.7103], ["As", "8j", 0.2356, 0.3344, 0.7102]], "relaxed_in": "r²SCAN+rVV10", "before_relaxation": {"source": "a calculated one from the Alexandria database", "space_group": "C2/m", "cell": {"a": 7.084, "b": 12.252, "c": 7.428, "beta": 108.43}, "sites": [["Sr", "2a", 0, 0, 0], ["Sr", "4g", 0, 0.333, 0], ["Sc", "4h", 0, 0.1665, 0.5], ["Zr", "2d", 0, 0.5, 0.5], ["As", "4i", 0.2383, 0, 0.7093], ["As", "8j", 0.2355, 0.3342, 0.7093]]}}, "values": {"formation_energy_eV_per_atom": -1.345, "energy_above_hull_meV_per_atom": 89, "cohesive_energy_eV_per_atom": 4.56, "band_gap_eV": 0.0, "states_at_fermi_level_per_eV_per_atom": 0.41, "unenhanced_sommerfeld_coefficient_mJ_per_K2_per_mol_of_atoms": 0.98, "density_g_per_cm3": 4.95, "volume_Å3_per_atom": 24.98, "magnetic_order": "none", "dimensions_of_bonding": 3, "is_polar": false, "nearest_neighbours_Å": {"Zr–As": 2.75, "Sc–As": 2.77, "Sr–As": 3.09}, "neighbours": {"Sr1": "6 As (4 at 3.09 and 2 at 3.11 Å) [SrAs₆ octahedron, angles 81 to 99°]", "Sr2": "6 As (2 at 3.09, 2 at 3.10 and 2 at 3.11 Å) [SrAs₆ octahedron, angles 81 to 98°]", "Sc": "6 As at 2.77 Å [ScAs₆ octahedron, angles 85 to 94°]", "Zr": "6 As at 2.75 Å [ZrAs₆ octahedron, angles 86 to 94°]", "As1": "1 Zr at 2.75 Å, 2 Sc at 2.77 Å and 3 Sr (2 at 3.10 and 1 at 3.11 Å)", "As2": "1 Zr at 2.75 Å, 2 Sc at 2.77 Å and 3 Sr (2 at 3.09 and 1 at 3.11 Å)"}, "lowest_mixture_of_other_formulas": [{"formula": "ScAs", "space_group": "Fm-3m", "share_of_atoms": 0.333, "formation_energy_eV_per_atom": -1.612, "structure_is_from": "the Materials Project"}, {"formula": "SrAs", "space_group": "P-62m", "share_of_atoms": 0.333, "formation_energy_eV_per_atom": -1.297, "structure_is_from": "the Materials Project"}, {"formula": "SrZrAs2", "space_group": "R-3m", "share_of_atoms": 0.333, "formation_energy_eV_per_atom": -1.393, "structure_is_from": "Alexandria"}], "energy_above_that_mixture_meV_per_atom": 89}, "notes_on_the_results": {"notes": ["Through its 6 As, each Sr shares edges with 6 Sr, 4 Sc and 2 Zr, and corners with 4 Sc and 2 Zr. Through its 6 As, Sc shares edges with 6 Sr, 3 Sc and 3 Zr, and corners with 6 Sr. Through its 6 As, Zr shares edges with 6 Sr and 6 Sc, and corners with 6 Sr.", "The formation energy is relative to fcc Sr (ferromagnetic in r²SCAN+rVV10, unlike the real metal; the moments lower that metal by about 8 meV per Sr atom), hcp Sc (ferromagnetic in r²SCAN+rVV10, unlike the real metal; the moments lower that metal by about 40 meV per Sc atom), ω-Zr (lower in r²SCAN+rVV10 than its usual form) and grey As.", "No moments survive from a start with parallel spins."], "on_the_method": {"known_error": "On compounds with a large volume per atom in our tests, it missed measured formation enthalpies by 0.06 eV per atom and volumes by 1.7% on average. Its competing phases and elements may have used any of our builds. Put on one zero, their energies agreed within 0.13 meV per atom in nine of ten, but about one magnetic run in fifty ended in another state."}}, "run_times": {"relaxation_and_ground_state": ["The learned potential PET-MAD, first guess at the structure, which DFT may not use (12 atoms): 13 s on 4 vCPUs (AMD EPYC).", "r²SCAN+rVV10 single point (12 atoms, 32 k-points, spin-polarised): 19 s on 4 vCPUs (Intel Xeon).", "r²SCAN+rVV10 single point, 3 runs (12 atoms): from 8 s (5×5×5 k-mesh, spin-polarised, light settings) to 13 s (5×5×5 k-mesh, light settings) on 16 vCPUs, summing to 31 s.", "r²SCAN+rVV10 relaxation (12 atoms, 135 k-points, 4 steps): 10 s on 16 vCPUs (AMD EPYC).", "r²SCAN+rVV10 single point with band energies (12 atoms, 160 k-points, bands at 227 k-points): 20 s on 16 vCPUs (AMD EPYC).", "Together these used 18 vCPU-minutes."]}}